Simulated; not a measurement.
{"formula": "Ti4InGaN2", "space_group": "P-6m2", "property": "surface energy and work function", "of": {"face": "(0 0 0 1)", "terminations": ["Ti, with N at 1.13 Å, Ti at 2.27 Å and Ga at 4.42 Å beneath it as cut", "In, with Ti at 2.40 Å beneath it as cut"]}, "method": {"name": "r²SCAN on a slab", "program": "dft", "known_error": "In our r²SCAN tests, work functions were 0.2 eV too low on average and up to 0.7 (37 faces of 16 crystals), and five elements' mean surface energies within 21% of measurement; compounds' are untested."}, "notes": ["The surface stress is rough: in our test on one face of a metal, it went from 0.8 to 1.9 N/m with the mesh and the thickness.", "The cut breaks 37.6 Ti–In (2.97 Å) bonds per nm², for the two new faces together.", "The slab's two sides differ, so its energy and stress are their means, and any pair of numbers is in the order of the terminations.", "The slab is bare and stoichiometric. A learned potential (PET-OMat) chose its cut and starting positions, from which r²SCAN relaxed it, with its middle held. A reconstruction may have been missed, and no other thickness was tried."], "structure": {"cell": {"a": 3.033, "c": 13.642}, "sites": [["Ti", "2g", 0, 0, 0.3426], ["Ti", "2h", "1/3", "2/3", 0.176], ["In", "1a", 0, 0, 0], ["Ga", "1d", "1/3", "2/3", 0.5], ["N", "2i", "2/3", "1/3", 0.2587]], "relaxed_in": "r²SCAN", "starting_structure": "a calculated one from the Open Quantum Materials Database", "slab": {"atoms": 8, "thickness_A": 13.6, "surface_cell": {"a": 3.03, "b": 3.03, "gamma": 120.0}}}, "values": {"mean_surface_energy_J_per_m2": 1.93, "work_function_eV": [4.8, 3.84], "mean_tensile_surface_stress_averaged_over_directions_N_per_m": 2.4, "outer_atoms_move_out_from_slab_middle_A": [{"Ti": -0.01}, {"In": 0.06}]}, "ground_state": {"method": "r²SCAN", "program": "dft", "energy_above_hull_meV_per_atom": 4, "magnetic_order": "none"}, "notes_on_the_results": {"notes": ["Another cut of this face gives 1.79 J/m²."]}, "run_times": {"this_property": ["The learned potential PET-OMat, first guess at the structure, which DFT may not use (8 atoms): 9 s on 4 vCPUs (AMD EPYC).", "The learned potential PET-OMat, screening and relaxations of candidate slabs, 3 runs (at most 112 atoms): from 72 s (1 face) to 3.6 min (13 faces) on 16 vCPUs (AMD EPYC), summing to 6.2 min.", "r²SCAN relaxation in a fixed cell (8 atoms, 144 k-points, cell with vacuum, 4 steps): 26 s on 4 vCPUs (Intel Xeon).", "r²SCAN relaxation in a fixed cell, 4 runs (cell with vacuum): from 12 s (16 atoms, 84 k-points, 4 steps) to 1.8 min (32 atoms, 36 k-points, 6 steps) on 16 vCPUs, summing to 4.9 min.", "r²SCAN single point, 4 runs (8 atoms): from 36 s (1,620 k-points) to 6.1 min (1,872 k-points) on 4 vCPUs (Intel Xeon), summing to 12 min.", "r²SCAN single point, 5 runs: from 26 s (16 atoms, 990 k-points) to 2.0 min (32 atoms, 72 k-points, cell with vacuum) on 16 vCPUs (Intel Xeon), summing to 5.7 min.", "Together these used 5.3 vCPU-hours.", "These runs were for 5 cuts of its faces together."]}}